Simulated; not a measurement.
{"material": "amorphous SiO₂/largely crystalline HfO₂ with an oxide layer of 75% Ge and 25% Ti", "family": "dipole layers between amorphous silica and largely crystalline hafnia", "design": {"dopant": "Ge", "codopant": "Ti", "share": 25}, "added_cations_1e14_per_cm2": {"Ge": 5.44, "Ti": 1.81}, "method": "Learned potentials made this structure. NEP89 quenched the two films, and PET-MAD relaxed them, and then, with every mass set to 25 u, melted the middle of the stack at 5000 K, held it at 3200 K for 4.5 ps, cooled it to 1400 K in 9 ps and then to 100 K, and relaxed it. r²SCAN at 500 eV (PAW, Γ point, dipole correction) then relaxed it for up to 12 steps, towards 0.12 eV/Å. Atoms tagged 0 stayed where the potentials put them, and those tagged 2 moved as one body. The undoped stacks' and crystalline oxides' values were calculated beforehand in the DFT code, with the same PAW files. A threshold shift is the vacuum step of a blank, which is the same stack with a layer of HfO₂, less this stack's.", "check_against_measurements": "This method missed its check: for six elements, differences between mean shifts were 0.32 V off, where 0.25 was allowed and predicting no change gives 0.44. That supports a large change's direction, and not its size. The other quantities are unchecked. No measured shift was compared for Ge. Measured with Ti alone, in other stacks: about +0.25 V for 1 nm of its oxide (Maeng et al., Applied Physics Letters 96, 082905, 2010).", "limits": "There is no silicon channel, gate metal or fixed charge, and the layer was put at the interface by hand. The potentials have no explicit long-range electrostatics. PET-MAD's energies favour large dipoles more than r²SCAN's do, so it probably exaggerates differences between layers. The slab's free faces can set its gap. The melt's height is fixed by an assumed volume for each oxide, which the added thickness mostly repeats.", "note": "This is one small glass. Its step scatters from glass to glass by 0.6 to 1.2 V, depending on the layer, so only the mean of many is a prediction. A state's shares are as the DFT code divides it among the atoms, and another division would give other shares.", "zero_of_the_shifts": "The blank only adds HfO₂ to HfO₂, which should shift nothing, yet its vacuum step lies 0.26 ± 0.05 V from that of the stack with no layer, for an unknown cause. So the zero of these shifts is unsure by about that much, and those from the blank were mostly more negative than the measured ones. This layer's mean shift is negative from the blank and positive from the stack with no layer, so the calculation doesn't show which way it moves a threshold.", "threshold_shift_of_all_cells_V": {"mean": -0.03, "standard_error": 0.064, "cells": 124, "mean_from_the_stack_with_no_layer": 0.237}, "r2SCAN": {"vacuum_step_hafnia_less_silica_eV": -1.583, "slab_gap_eV": 3.417, "highest_filled_state_shares": {"O": 0.95, "Si": 0.0, "Hf": 0.02, "Ge": 0.02, "Ti": 0.0}, "lowest_empty_state_shares": {"O": 0.2, "Si": 0.01, "Hf": 0.02, "Ge": 0.01, "Ti": 0.75}, "threshold_shift_V": -0.119, "largest_force_left_eV_per_angstrom": 0.087, "dopants": {"Ge": {"effective_coordination_number": 4.17, "oxygen_bond_angstrom": 1.779, "share_of_its_oxygens_on_Si": 0.19, "share_of_its_oxygens_on_Hf": 0.69}, "Ti": {"effective_coordination_number": 4.02, "oxygen_bond_angstrom": 1.846, "share_of_its_oxygens_on_Si": 0.38, "share_of_its_oxygens_on_Hf": 0.25}}, "Si_O_Si_bridges": 43, "oxygens_on_one_Si": 10, "O_O_bonds": 0}, "structure_from_the_learned_potentials": {"cell_angstrom": [10.5, 10.5, 29.0], "elements": "O O O O O Si Si Si Si O Si Si O O O O O O O O Si Si O O Si Si O O O O Si O O Si Si O O Si O O Si Si Si Si O Si O O O O O O Si Si O O O Si O O O O O Si O O O O O Si O O Hf O Hf Hf Hf Hf O O O O O O O O O O O Hf O O O O O O O O O O O O O O Hf Hf Hf O O O O O Hf Hf Hf O O O O O Hf Hf Hf Hf Hf Hf O Hf O Hf Hf O O O O O Hf Hf O O Hf O O O Ge Ti Ge O O O Ge O Ge O Ti O O O O O Ge O O O O O O Ge", "tags": "011010011110010011100101011000111100001111111011100001110000000000111001221111211121211221222121121212211212212121211212122122221122111121222112111111111111111111111111", "positions_angstrom": [[1.5, 6.109, 8.607], [9.739, 1.884, 12.179], [0.897, 8.964, 14.445], [9.453, 1.032, 5.28], [0.269, 6.542, 13.284], [4.208, 8.184, 6.285], [9.647, 2.476, 6.075], [9.763, 5.291, 13.55], [1.381, 7.67, 13.578], [3.147, 9.362, 10.082], [8.232, 4.64, 9.446], [3.072, 6.487, 8.474], [7.533, 4.379, 7.976], [0.057, 3.93, 13.842], [8.498, 3.562, 5.662], [2.8, 2.696, 7.599], [2.446, 1.665, 9.98], [4.101, 3.133, 11.669], [2.168, 8.068, 17.617], [9.347, 2.106, 7.638], [7.524, 4.675, 6.39], [0.412, 2.541, 13.088], [7.769, 8.031, 7.719], [4.273, 2.677, 14.253], [6.704, 9.218, 7.749], [0.114, 6.789, 8.95], [6.972, 6.654, 12.662], [3.265, 4.152, 5.515], [8.193, 6.123, 6.006], [9.105, 8.671, 5.479], [2.829, 2.112, 11.5], [5.698, 0.55, 13.559], [9.155, 0.689, 9.807], [6.387, 0.328, 12.093], [9.963, 10.041, 5.792], [0.976, 9.902, 5.272], [5.645, 8.907, 6.564], [2.952, 1.328, 8.464], [5.155, 0.096, 11.104], [3.022, 0.848, 12.528], [7.218, 5.184, 12.062], [2.299, 8.057, 10.585], [8.76, 1.852, 10.898], [4.668, 3.773, 13.075], [9.46, 5.747, 9.451], [2.338, 2.895, 6.043], [7.291, 1.531, 11.513], [3.299, 6.852, 10.056], [6.25, 4.104, 12.811], [3.351, 7.867, 7.638], [0.69, 3.065, 5.91], [9.98, 10.101, 7.414], [4.397, 5.188, 6.153], [4.622, 9.991, 9.733], [5.787, 9.059, 9.102], [3.992, 5.208, 13.477], [5.934, 4.643, 5.95], [2.359, 10.478, 5.887], [3.961, 5.355, 7.721], [3.424, 9.337, 5.465], [2.252, 0.192, 7.519], [2.692, 1.472, 5.292], [4.458, 0.77, 8.728], [8.807, 7.499, 6.612], [10.143, 7.243, 7.475], [4.354, 6.725, 5.538], [0.733, 7.93, 9.997], [8.756, 3.239, 10.067], [7.052, 5.156, 10.446], [9.003, 0.622, 8.195], [7.481, 0.161, 7.766], [2.139, 8.034, 12.197], [3.969, 5.024, 23.299], [5.119, 3.273, 23.724], [8.393, 8.519, 19.714], [5.531, 3.176, 18.595], [0.356, 6.792, 18.28], [8.281, 4.647, 16.434], [10.369, 3.282, 23.728], [4.006, 10.212, 19.605], [6.92, 6.807, 19.844], [10.012, 3.332, 16.796], [2.677, 3.28, 23.675], [1.551, 3.282, 20.067], [5.44, 5.024, 21.91], [10.244, 8.658, 18.782], [1.552, 10.426, 19.886], [5.439, 8.526, 21.908], [10.366, 10.281, 23.723], [0.089, 1.485, 16.147], [7.924, 10.28, 23.673], [7.966, 8.529, 21.716], [5.44, 1.527, 21.905], [6.825, 10.287, 19.971], [2.674, 10.277, 23.67], [4.204, 6.641, 19.633], [9.681, 1.081, 18.13], [2.718, 1.532, 21.715], [6.894, 4.69, 18.1], [2.717, 8.531, 21.711], [9.366, 10.354, 20.202], [5.116, 10.276, 23.72], [5.114, 6.774, 23.723], [4.349, 4.721, 18.084], [5.522, 6.449, 17.891], [1.305, 10.282, 22.197], [2.934, 1.553, 19.487], [7.968, 5.028, 21.718], [10.365, 6.778, 23.724], [10.001, 7.536, 16.551], [7.923, 6.782, 23.674], [9.47, 6.745, 19.944], [6.558, 3.276, 22.198], [8.32, 1.539, 19.668], [1.308, 3.282, 22.2], [5.022, 8.001, 13.896], [9.468, 3.316, 19.526], [7.969, 1.532, 21.717], [3.273, 10.349, 15.211], [7.926, 3.28, 23.675], [2.964, 4.981, 19.61], [3.967, 8.525, 23.296], [9.217, 8.529, 23.301], [8.225, 5.142, 19.647], [6.554, 6.776, 22.199], [9.22, 5.028, 23.302], [2.673, 6.781, 23.666], [3.972, 1.526, 23.299], [1.698, 6.82, 19.99], [5.661, 10.276, 18.237], [6.556, 10.277, 22.198], [0.189, 8.531, 21.911], [4.457, 1.551, 18.067], [6.907, 3.216, 20.131], [2.51, 7.23, 14.726], [1.435, 4.952, 18.178], [9.221, 1.531, 23.302], [3.183, 8.344, 19.409], [0.19, 1.535, 21.912], [2.718, 5.026, 21.713], [1.303, 6.78, 22.195], [7.703, 8.981, 17.815], [7.073, 1.648, 18.052], [0.189, 5.03, 21.909], [0.171, 10.316, 18.811], [2.014, 9.142, 15.902], [7.243, 1.416, 16.18], [4.719, 6.28, 16.099], [1.566, 2.11, 17.895], [4.096, 3.193, 20.028], [0.465, 3.438, 18.457], [7.238, 9.466, 12.237], [8.33, 7.994, 16.428], [8.787, 0.941, 15.572], [6.785, 8.224, 13.481], [0.837, 1.597, 14.327], [8.806, 4.93, 12.298], [4.904, 8.429, 18.026], [9.387, 5.376, 17.972], [7.302, 6.588, 16.711], [4.172, 6.602, 14.522], [1.569, 2.945, 12.047], [6.022, 0.206, 16.243], [7.89, 8.574, 14.862], [0.968, 10.264, 16.939], [8.831, 5.571, 14.817], [7.077, 3.124, 15.856], [4.015, 0.918, 13.989]]}, "structure_after_r2SCAN": {"cell_angstrom": [10.5, 10.5, 29.0], "elements": "O O O O O Si Si Si Si O Si Si O O O O O O O O Si Si O O Si Si O O O O Si O O Si Si O O Si O O Si Si Si Si O Si O O O O O O Si Si O O O Si O O O O O Si O O O O O Si O O Hf O Hf Hf Hf Hf O O O O O O O O O O O Hf O O O O O O O O O O O O O O Hf Hf Hf O O O O O Hf Hf Hf O O O O O Hf Hf Hf Hf Hf Hf O Hf O Hf Hf O O O O O Hf Hf O O Hf O O O Ge Ti Ge O O O Ge O Ge O Ti O O O O O Ge O O O O O O Ge", "tags": "011010011110010011100101011000111100001111111011100001110000000000111001221111211121211221222121121212211212212121211212122122221122111121222112111111111111111111111111", "positions_angstrom": [[1.5, 6.109, 8.607], [9.75, 1.997, 12.147], [0.895, 9.128, 14.352], [9.453, 1.032, 5.28], [0.22, 6.728, 13.162], [4.208, 8.184, 6.285], [9.647, 2.476, 6.075], [9.743, 5.465, 13.441], [1.354, 7.814, 13.509], [3.159, 9.383, 10.047], [8.221, 4.691, 9.432], [3.072, 6.487, 8.474], [7.533, 4.379, 7.976], [0.072, 4.12, 13.71], [8.498, 3.562, 5.662], [2.8, 2.696, 7.599], [2.455, 1.68, 9.975], [4.116, 3.205, 11.636], [2.171, 8.254, 17.485], [9.347, 2.106, 7.638], [7.524, 4.675, 6.39], [0.428, 2.704, 13.009], [7.769, 8.031, 7.719], [4.321, 2.77, 14.221], [6.704, 9.218, 7.749], [0.12, 6.805, 8.946], [6.878, 6.762, 12.592], [3.265, 4.152, 5.515], [8.193, 6.123, 6.006], [9.105, 8.671, 5.479], [2.847, 2.183, 11.471], [5.72, 0.599, 13.504], [9.156, 0.726, 9.808], [6.391, 0.41, 12.028], [9.963, 10.041, 5.792], [0.976, 9.902, 5.272], [5.645, 8.907, 6.564], [2.952, 1.328, 8.464], [5.141, 0.174, 11.072], [3.035, 0.946, 12.526], [7.172, 5.3, 12.0], [2.307, 8.092, 10.554], [8.768, 1.919, 10.872], [4.668, 3.869, 13.034], [9.448, 5.789, 9.448], [2.338, 2.895, 6.043], [7.297, 1.619, 11.487], [3.298, 6.868, 10.052], [6.243, 4.21, 12.77], [3.351, 7.867, 7.638], [0.69, 3.065, 5.91], [9.98, 10.101, 7.414], [4.397, 5.188, 6.153], [4.632, 10.004, 9.725], [5.798, 9.065, 9.108], [3.965, 5.297, 13.422], [5.934, 4.643, 5.95], [2.359, 10.478, 5.887], [3.961, 5.355, 7.721], [3.424, 9.337, 5.465], [2.252, 0.192, 7.519], [2.692, 1.472, 5.292], [4.458, 0.77, 8.728], [8.807, 7.499, 6.612], [10.143, 7.243, 7.475], [4.354, 6.725, 5.538], [0.742, 7.956, 9.976], [8.762, 3.302, 10.05], [7.012, 5.223, 10.387], [9.003, 0.622, 8.195], [7.481, 0.161, 7.766], [2.169, 8.14, 12.16], [3.991, 5.248, 23.165], [5.141, 3.497, 23.59], [8.404, 8.738, 19.585], [5.521, 3.394, 18.461], [0.342, 7.005, 18.149], [8.273, 4.854, 16.321], [10.391, 3.507, 23.594], [4.015, 10.428, 19.482], [6.927, 7.033, 19.711], [10.008, 3.547, 16.682], [2.699, 3.505, 23.54], [1.559, 3.502, 19.939], [5.462, 5.248, 21.776], [10.266, 8.866, 18.687], [1.564, 10.645, 19.76], [5.461, 8.75, 21.773], [10.388, 10.506, 23.588], [0.094, 1.697, 16.065], [7.946, 10.504, 23.539], [7.988, 8.754, 21.582], [5.462, 1.752, 21.771], [6.832, 10.516, 19.84], [2.697, 10.502, 23.536], [4.218, 6.854, 19.52], [9.687, 1.31, 18.028], [2.741, 1.757, 21.581], [6.887, 4.897, 17.967], [2.739, 8.756, 21.576], [9.376, 10.573, 20.088], [5.138, 10.501, 23.586], [5.136, 6.999, 23.588], [4.34, 4.944, 17.955], [5.52, 6.667, 17.763], [1.327, 10.507, 22.063], [2.94, 1.77, 19.361], [7.99, 5.253, 21.584], [10.387, 7.003, 23.59], [9.989, 7.776, 16.428], [7.945, 7.007, 23.539], [9.472, 6.954, 19.819], [6.58, 3.501, 22.064], [8.32, 1.755, 19.537], [1.33, 3.507, 22.065], [4.915, 8.148, 13.729], [9.47, 3.545, 19.396], [7.991, 1.756, 21.583], [3.292, 10.472, 15.187], [7.948, 3.504, 23.54], [2.967, 5.204, 19.476], [3.989, 8.75, 23.162], [9.24, 8.754, 23.167], [8.221, 5.36, 19.512], [6.576, 7.0, 22.064], [9.243, 5.253, 23.168], [2.695, 7.006, 23.532], [3.994, 1.75, 23.164], [1.711, 7.044, 19.854], [5.656, 10.484, 18.115], [6.578, 10.502, 22.064], [0.211, 8.756, 21.777], [4.451, 1.766, 17.95], [6.909, 3.435, 19.995], [2.445, 7.319, 14.658], [1.422, 5.168, 18.057], [9.243, 1.756, 23.168], [3.196, 8.555, 19.292], [0.213, 1.759, 21.777], [2.74, 5.25, 21.579], [1.325, 7.004, 22.06], [7.712, 9.219, 17.689], [7.076, 1.864, 17.919], [0.211, 5.255, 21.775], [0.173, 10.532, 18.699], [1.983, 9.31, 15.832], [7.237, 1.62, 16.056], [4.725, 6.494, 15.97], [1.569, 2.322, 17.775], [4.096, 3.42, 19.896], [0.466, 3.651, 18.333], [7.232, 9.536, 12.106], [8.313, 8.221, 16.3], [8.797, 1.139, 15.487], [6.704, 8.357, 13.376], [0.87, 1.795, 14.265], [8.765, 5.088, 12.217], [4.897, 8.64, 17.909], [9.373, 5.604, 17.84], [7.306, 6.807, 16.607], [4.116, 6.742, 14.403], [1.591, 3.057, 11.964], [5.991, 0.434, 16.13], [7.816, 8.769, 14.742], [0.961, 10.467, 16.855], [8.825, 5.771, 14.709], [7.087, 3.324, 15.718], [4.055, 1.016, 13.962]]}, "run_times": ["melt and quench of 2 cells with the learned potential PET-MAD, 64 runs (168 atoms): 2,478 to 6,967 s each on 4 vCPUs (AMD EPYC, Intel Xeon).", "r²SCAN relaxation, 127 runs (168 atoms): 91 to 1,007 s each on 16 vCPUs (AMD EPYC, Intel Xeon).", "HSE06 single point, 4 runs (168 atoms): 656 to 1,028 s each on 16 vCPUs (AMD EPYC, Intel Xeon)."]}